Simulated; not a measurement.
{"material": "amorphous Al₀.₆Zr₀.₄O₁.₇ on 4H-SiC", "family": "amorphous insulators on GaN and silicon carbide", "design": {"channel": "4H-SiC", "host": "Al", "guest": "Zr", "share": 0.4, "nitrogen": 0}, "what": "band alignment of amorphous Al₀.₆Zr₀.₄O₁.₇ on 4H-SiC(0001)", "method": "The line-up is the mean of 10 stacks in r²SCAN, and the insulator's edges are the median of 6 vibrating cells in dielectric-dependent PBE0. All were quenched with the learned potential PET-MAD. The channel's edges are HSE06's, with spin–orbit coupling. The code is our DFT code, but for the channel's lattice and spin–orbit shift and the permittivity, which are VASP's. The interfaces are abrupt, with no interlayer. A stack has a gap if r²SCAN gives it over 0.3 eV at its one k-point. The others are averaged in, and the barriers are unsound if they are the majority. The optical permittivity is from r²SCAN in VASP.", "check_against_measurements": {"summary": "Barriers for holes were compared with 18 photoemission values from three groups, mostly of simple oxides on GaN. A change of insulator within one group's values was 0.63 eV off, against 1.03 eV for predicting no change, but among the metal oxides alone it was hardly better than predicting no change. Barriers for electrons failed the same check (1.6 eV off, no better than no change), and oxynitrides, the interface's own dipole and the other properties are unchecked.", "properties": {"barrier for holes": {"bar": "missed, with an error in a change of 0.63 eV, where 0.5 was allowed and predicting no change gives 1.03", "least_change_taken_as_resolved": "0.65 eV"}}, "failed": {"barrier for electrons": "an error in a change of 1.63 eV, against a bar of 0.50 and 1.60 for predicting no change"}}, "known_limit": "Against 12 measured cases on GaN and SiC, ten of this method's conduction edges were within about 0.8 eV, as often high as low. MgO's was about 3 eV too low, and that of an oxide of Al and Ti 1.5 eV too high. So a change in the barrier for electrons between insulators was no better than predicting none.", "caveats": ["By our own rule, a cell is partly crystallised if its cations' strongest Bragg peak is over half a perfect crystal's. Glassy ones have 0.15 to 0.4 of it, and some lie between.", "The hybrid's gaps of these glasses can miss those of real films by about 2 eV either way. Silica's is 9.9 eV against a measured 8.9 (Afanas'ev and Stesmans, 2000), and MgO's barriers on GaN are 2.3 eV for holes and 0.1 for electrons, against a measured 1.2 and 2.8 (Supardan and colleagues, 2019)."], "against_photoemission": "This very pair wasn't compared. In the check's Al₂O₃ on 4H-SiC, the insulator's conduction edge over the channel's valence edge is 0.82 eV below one group's measured value, and the barrier for holes is 0.71 eV above one group's measured value. This design may miss by another amount.", "percent_of_stacks_with_a_gap": 100.0, "channel_gap_ev": 3.137, "values": {"electron_barrier_ev": 1.16, "hole_barrier_ev": 2.34, "insulator_gap_ev": 6.637, "density_g_cm3": 4.009, "optical_permittivity": 3.429}, "standard_errors_of_sampling": {"electron_barrier_ev": 0.168, "hole_barrier_ev": 0.147, "insulator_gap_ev": 0.129, "density_g_cm3": 0.057, "optical_permittivity": 0.051}, "partly_crystallised_but_counted_with_the_rest": {"stacks": "0 of 10", "cells_of_the_glass": "0 of 6"}, "definitions": "The barrier for holes is the channel's valence edge less the insulator's, and that for electrons is the insulator's conduction edge less the channel's. By our own rule, the glass's valence edge passes over one filled level for every 20 anions, which in oxides usually puts it 0.2 to 0.7 eV under the highest, and with nitrogen can put it further. Its conduction edge passes over up to as many empty levels that are spread over fewer than ten atoms.", "run_times": ["r²SCAN and HSE06 on the channel's crystal in our DFT code (8 atoms): 8 s on 16 vCPUs (Intel Xeon).", "melt, quench and vibrations of the glass with PET-MAD, 6 runs (108 atoms): 985 to 3,198 s each on 4 vCPUs (AMD EPYC, Intel Xeon).", "r²SCAN relaxation of the glass in our DFT code, 6 runs (108 atoms): 69 to 282 s each on 16 vCPUs (AMD EPYC, Intel Xeon).", "levels of the glass in our DFT code, once with HSE06 and twice with dielectric-dependent PBE0, 6 runs (108 atoms): 236 to 320 s each on 16 vCPUs (AMD EPYC).", "melt and quench of the insulator on the channel with PET-MAD, 10 runs (288 atoms): 1,378 to 4,915 s each on 16 vCPUs (AMD EPYC, Intel Xeon).", "r²SCAN relaxation of the stack in our DFT code, 10 runs (384 atoms): 168 to 424 s each on 16 vCPUs (AMD EPYC, Intel Xeon)."]}